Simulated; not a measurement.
{"formula": "HfS2", "space_group": "R-3m", "property": "surface energy and band edges", "of": {"face": "(0 0 0 1)", "termination": "S, with Hf at 1.44 Å, S at 2.87 Å and S at 6.01 Å beneath it as cut"}, "method": {"name": "r²SCAN+rVV10 on a slab, with HSE06 for the band edges that are marked so", "program": "dft", "known_error": "In our tests on ten faces, ionisation energies were on average 0.4 eV off in HSE06 and 0.8 in r²SCAN, and up to 1.1 and 1.7 too low (MgO), and seven faces' affinities 0.3 and 0.4 eV off on average, and up to 0.9 and 1.2; the surface energy is untested."}, "notes": ["Layers, chains or molecules can stay where the learned potential left them, with forces under the limit, so the outer atoms' moves are unsure.", "The cut breaks no bond between nearest neighbours.", "The slab is bare and stoichiometric. A learned potential (PET-OMat) chose its cut and starting positions, from which r²SCAN+rVV10 relaxed it, with its middle held. A reconstruction may have been missed.", "The values leave out spin–orbit coupling.", "The remaining notes are on the crystal's structure and ground state.", "The gap in r²SCAN+rVV10 is typically 20 to 30% too narrow, by our tests."], "structure": {"cell": {"a": 3.632, "c": 35.655}, "sites": [["Hf", "6c", 0, 0, 0.0824], ["S", "6c", 0, 0, 0.2106], ["S", "6c", 0, 0, 0.3755]], "relaxed_in": "r²SCAN+rVV10", "starting_structure": "a calculated one from the Alexandria database", "slab": {"atoms": 12, "thickness_A": 23.8, "surface_cell": {"a": 3.63, "b": 3.63, "gamma": 120.0}}}, "values": {"surface_energy_J_per_m2": 0.16, "cleavage_energy_meV_per_A2": 19.4, "ionisation_energy_eV": 6.56, "electron_affinity_eV": 5.27, "ionisation_energy_hse06_eV": 6.88, "electron_affinity_hse06_eV": 5.07, "gap_at_face_eV": 1.29, "tensile_surface_stress_averaged_over_directions_N_per_m": -0.1, "outer_atoms_move_out_from_slab_middle_A": {"S": 0.0}}, "ground_state": {"method": "r²SCAN+rVV10", "program": "dft", "energy_above_hull_meV_per_atom": 0, "magnetic_order": "none"}, "notes_on_the_results": {"notes": ["Another cut of this face gives 0.14 J/m²."]}, "run_times": {"this_property": ["The learned potential PET-OMat, first guess at the structure, which DFT may not use (6 atoms): 9 s on 4 vCPUs (AMD EPYC).", "The learned potential PET-OMat, screening and relaxations of candidate slabs (at most 128 atoms, 14 faces): 2.2 min on 16 vCPUs (Intel Xeon).", "r²SCAN+rVV10 relaxation in a fixed cell, 4 runs (25 k-points, cell with vacuum): from 6 s (6 atoms, 3 steps) to 11 s (12 atoms, 2 steps) on 4 vCPUs, summing to 34 s.", "r²SCAN+rVV10 single point, 7 runs: from 5 s (6 atoms, 16 k-points, cell with vacuum) to 8 s (12 atoms, 36 k-points, cell with vacuum) on 4 vCPUs (AMD EPYC), summing to 46 s.", "r²SCAN+rVV10 single point with band energies, 4 runs: from 6 s (6 atoms, 128 k-points, bands at 1 k-point) to 12 s (12 atoms, 36 k-points, bands at 16 k-points, cell with vacuum) on 4 vCPUs, summing to 35 s.", "HSE06 single point with band energies, 2 runs (6 atoms, 128 k-points): 14 s (bands at 1 k-point) and 16 s (bands at 2 k-points) on 16 vCPUs (AMD EPYC).", "HSE06 single point, 2 runs (6 atoms, 16 k-points, cell with vacuum): 12 to 16 s each on 16 vCPUs (AMD EPYC).", "Together these used 58 vCPU-minutes.", "These runs were for 2 cuts of its faces together."]}}